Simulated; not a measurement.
{"formula": "Rb6Zn2O5", "space_group": "C2/m", "property": "spin–orbit splittings at the band edges", "method": {"name": "r²SCAN with spin–orbit coupling", "program": "dft", "known_error": "In our tests on 11 semiconductors with no atom heavier than tellurium, r²SCAN's split-off energies were typically 5% under the measured ones (in Carrier and Wei, arXiv:cond-mat/0403409), while its gaps are usually too narrow, and its spin splittings have had only one test against measurement (Sakano et al., arXiv:1205.3005)."}, "notes": ["The bands, and so the gap, were made self-consistent with spin–orbit coupling, with no atom moved.", "The crystal has an inversion, which with time reversal keeps every level twofold, so no band's spins are split.", "Coordinates of k are in the reciprocal axes of the conventional cell.", "The remaining notes are on the crystal's structure and ground state.", "The gap of an oxide of Zn, Cd, In or tetravalent Sn in r²SCAN is often half the real one."], "structure": {"cell": {"a": 6.963, "b": 12.138, "c": 6.846, "beta": 90.44}, "sites": [["Rb", "4g", 0, 0.2317, 0], ["Rb", "4h", 0, 0.2181, 0.5], ["Rb", "4i", 0.3458, 0, 0.6888], ["Zn", "4i", 0.2061, 0, 0.1877], ["O", "2a", 0, 0, 0], ["O", "8j", 0.1931, 0.3657, 0.7247]], "relaxed_in": "r²SCAN", "starting_structure": "a calculated one, made by putting other elements into a structure from the Materials Project or the Crystallography Open Database and relaxing it with the learned potential PET-OMat"}, "values": {"r²SCAN_gap_without_the_coupling_eV": 1.84, "r²SCAN_gap_with_the_coupling_eV": 1.84, "valence_top_at": "zone-boundary point k = (0, 1, 0)", "conduction_bottom_at": "Γ", "valence_spin_splitting_meV": 0, "valence_spin_splitting_coefficient_α_eV_Å": 0, "conduction_spin_splitting_meV": 0, "conduction_spin_splitting_coefficient_α_eV_Å": 0}, "ground_state": {"method": "r²SCAN", "program": "dft", "energy_above_hull_meV_per_atom": 8, "magnetic_order": "none"}, "notes_on_the_results": {"notes": ["Without the coupling, neither edge is a threefold level that lies clear of the other bands, so no split-off energy is given."]}, "run_times": {"this_property": ["r²SCAN+SOC single point with band energies (13 atoms, 32 k-points, with a search for the band edges over many further k-points): 21 s on 16 vCPUs (Intel Xeon)."]}}